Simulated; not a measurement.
{"formula": "TaON", "space_group": "C2/m", "property": "point defect", "of": {"defect": "interstitial O"}, "method": {"name": "r²SCAN supercell at one k-point, searched from several starting structures in PBEsol, corrected for its size, and set against HSE06's band edges", "program": "VASP 6.6.1, with our DFT code for the band edges and the permittivity, and pydefect 0.10.1 for the correction", "known_error": "This sort of defect wasn't checked systematically, but donors' levels deeper than 0.1 eV were 0.4 eV from measured ones on average, and anion vacancies' 0.6 eV; formation energies were 0.5 eV off for Schottky and Frenkel pairs, nearly all in halides, and a like calculation of neutral oxygen vacancies was 0.8 eV off."}, "notes": ["Charges from +2 to −2 were calculated, in a supercell of 72 atoms whose images lie 9.7 Å apart. There, at one mean-value k-point, away from Γ, VASP relaxed 22 defect structures with PBEsol, and then, with r²SCAN, the best at each charge that the defect held. A relaxation stops, often at its first step in the second functional, once it is predicted to gain under 4 meV more in the first or 8 meV in the second, and that gain is counted. One that runs out of steps may have up to 50 meV left. The size correction (after Kumagai and Oba) uses a static permittivity of 31 to 41 by axis.", "Each charge's spin was chosen in PBEsol, at a k-point that splits degenerate levels, so a higher one may be the true one. Only its likeliest places were calculated, so a lower one may have been missed. Only the nearest neighbours are listed, so longer bonds may be left out. In such a compound of Ta, HSE06's gap may be too wide as well as too narrow, and the levels' depths err with it. The edges' error also passes into the formation energies of charged states, and of those with a shallow or localised carrier.", "The remaining notes are on the crystal's structure and ground state.", "A real form can lie above another if it is made at high pressure or temperature. DFT can also misrank two forms, as r²SCAN puts rutile above anatase, and hcp Co above bcc.", "The gap in r²SCAN is typically 20 to 30% too narrow, by our tests."], "structure": {"cell": {"a": 13.063, "b": 3.857, "c": 6.722, "beta": 107.68}, "sites": [["Ta", "4i", 0.1023, 0, 0.2078], ["Ta", "4i", 0.1885, 0, 0.8049], ["O", "4i", 0.1403, 0, 0.5065], ["O", "4i", 0.3649, 0, 0.7892], ["N", "4i", 0.0543, 0, 0.863], ["N", "4i", 0.2586, 0, 0.1476]], "relaxed_in": "r²SCAN", "starting_structure": "a measured one from the Crystallography Open Database"}, "values": {"host_band_gap_eV": 3.38, "stable_charges": [2, 0, -2], "transition_levels": [{"charges": "+2/0", "above_valence_band_eV": 1.56, "below_conduction_band_eV": 1.81}, {"charges": "0/-2", "above_valence_band_eV": 3.02, "below_conduction_band_eV": 0.36}], "formation_energy_with_fermi_level_at_valence_band_top_eV": {"+2": -0.94, "+1": 0.79, "0": 2.19, "-2": 8.22}, "formation_energy_with_fermi_level_in_mid_gap_eV": 2.19, "growth_for_these_energies": {"favours_the_defect": "most", "chemical_potentials_from_elements_at_0_K_eV": {"O": -3.64}, "in_equilibrium_with": ["N₂ gas at 1000 K and 1 bar", "solid Ta₃O₆N from the Materials Project"]}, "opposite_growth": {"chemical_potentials_from_elements_at_0_K_eV": {"O": -3.69}, "in_equilibrium_with": ["solid TaN from the Materials Project"], "adds_to_formation_energy_eV": 0.06}, "capture_of_a_carrier": {"charge_before": 1, "captures": "hole", "zero_phonon_line_eV": 1.74, "relaxation_energy_eV": null, "mean_phonon_energy_meV": null, "huang_rhys_factor": null, "classical_barrier_to_nonradiative_capture_eV": null, "emission_peak_if_radiative_eV": null, "emission_width_at_300_K_eV": null}}, "ground_state": {"method": "r²SCAN", "program": "our DFT code", "energy_above_hull_meV_per_atom": 42, "magnetic_order": "none"}, "notes_on_the_results": {"notes": ["Aligned by the mean electrostatic potential, HSE06's valence-band top lies 0.51 eV below r²SCAN's, and its conduction-band bottom 0.24 eV above r²SCAN's, whose gap is 2.63 eV with the supercell's settings. These values leave out spin–orbit coupling, which hardly changes the ground state's gap. Unless it is said below, a deep level stays put while those edges move, so its depth changes by that edge's shift.", "The level (+2/0) takes more than one electron at once (negative U), and there the charge +1 lies 0.17 eV higher. The level (0/−2) takes more than one electron at once (negative U), and there the charge −1 lies 1.62 eV higher.", "At a charge of −2, it has 2 Ta at 1.95 to 2.09 Å and 1 N at 2.32 Å. At a charge of 0, it has 3 Ta at 1.95 to 2.29 Å, and one N atom has moved 2.7 Å away from it. At a charge of +2, it has 3 Ta at 1.98 to 2.22 Å, and one N atom has moved 3.0 Å away from it.", "From its element at 0 K, whatever else that would form, it costs 3.64 eV less.", "At a charge of +1 the defect can capture a hole from the valence-band top, which frees 1.74 eV. The energy that the atoms then give to phonons is uncertain, since before they move the captured carrier may lie partly in a band, so it isn't given, and nor is what follows from it. Any error in HSE06's gap passes into these energies. This capture is at the level (+2/+1), 1.74 eV above the valence-band top and 1.64 eV below the conduction-band bottom. That isn't among the levels above, since the state at a charge of +1 misses being stable by 0.17 eV where it comes nearest. In that state, with one unpaired electron and 71% of the atoms' spin on two N, it has 3 Ta at 2.00 to 2.25 Å, and one N atom has moved 2.8 Å away from it. The hole is taken from its band's edge, though by this method it first traps itself in this crystal, by perhaps 0.16 eV, which would lower the zero-phonon line by as much.", "At charges of 0 and −2, eight of the structures began with this O exchanged with a nearby N, or sharing its site. Low-lying results were relaxed at neighbouring charges too. The promising ones were relaxed with r²SCAN too, and were to count only where they lay over 0.05 eV below the best other structure. In VASP's runs with r²SCAN, those led to a lower structure than the rest of the search did, by 1.18 eV at 0. Only those structures led to a state that holds a charge of +2 or +1. At +2, +1 and 0 this O has taken the place of one N, and lies 0.02 to 0.13 Å from that site. So the defect is there really O on N's site, with an interstitial N 2.68 to 2.85 Å away. At +2 that N has 1 N at 1.25 Å. At +1 that N is bonded to one of the host's N, at 1.36 Å. At 0 that N is bonded to one of the host's N, at 1.49 Å. No barrier between the forms was calculated, so a higher one may persist, with other levels. Not every stable charge has that form, and a level between two forms holds only in equilibrium, since the atoms have to change places. Once this O has the site of one N, and that atom lies about 3.2 Å away or more, the two are taken as separate defects, and aren't counted here. Those may together cost less.", "With the Fermi level at the valence-band top, the formation energy is 6.82 eV at a charge of −1. By these runs that charge is never stable.", "N₂ and O₂ are taken as no richer than at 1000 K and 1 bar, and all else is at 0 K. With the Fermi level less than 0.47 eV above the valence-band top its energy is below zero, so it would form until it had pushed the Fermi level back.", "The remaining notes are on the crystal's structure and ground state.", "The crystal lies 42 meV per atom above another structure of this formula, a measured one (COD 1525454) in space group P2_1/c."]}, "run_times": {"this_property": ["Our DFT code, r²SCAN single point (12 atoms, 72 k-points): 8 s on 4 vCPUs (AMD EPYC).", "Our DFT code, HSE06 single point with band energies (12 atoms, 72 k-points, bands at 7 k-points): 78 s on 16 vCPUs (AMD EPYC).", "Our DFT code, r²SCAN single point with band energies (12 atoms, 135 k-points, bands at 4 k-points): 10 s on 4 vCPUs (AMD EPYC).", "Our DFT code, r²SCAN DFPT Γ-point phonons, permittivity and Born charges with their ground state (12 atoms, 96 k-points, further k-points of its own for the field's response): 35 s on 16 vCPUs (AMD EPYC).", "pydefect, finite-size charge corrections, 16 runs: 2 to 4 s each on 4 vCPUs, summing to 47 s.", "Its runs, timed or not, include those on the perfect crystal, and any on an element, but not those behind its hull of competing phases."]}}